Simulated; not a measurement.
{"formula": "Sc5Te3", "space_group": "P6_3/mcm", "property": "relaxed structure and formation energy", "method": {"name": "r²SCAN", "program": "dft", "known_error": "On compounds other than oxides and halides in our tests, it missed measured formation enthalpies by 0.06 eV per atom and volumes by 1.6% on average. Its competing phases and elements may have used any of our builds. Put on one zero, their energies agreed within 0.13 meV per atom in nine of ten, but about one magnetic run in fifty ended in another state."}, "notes": ["A learned potential took the relaxation's first steps, and DFT finished it. No distortion of lower symmetry was looked for, except any that an order of spins or orbitals brings, so the crystal may be unstable against one.", "The values with spin–orbit coupling rest on a further run, with no atom moved and the spins started along c. All the others leave it out.", "The hull is built from a list of measured and predicted phases of these elements, in the same method. Most of those were relaxed by a learned potential and then loosely by DFT, which in a few left the potential's cell as it was.", "In our tests the cohesive energies of 22 transition metals missed by 0.4 eV per atom on average, and a compound carries its elements' errors in proportion.", "The states at the Fermi level are averaged over about 0.1 eV.", "A label such as Sc1 counts that element's sites, in the structure's order.", "The formation energy is relative to hcp Sc (ferromagnetic in r²SCAN, unlike the real metal; the moments lower that metal by about 40 meV per Sc atom) and trigonal Te.", "Our list of phases has no other structure of this formula, so none was compared."], "caution": "Some of these results are doubtful; see the notes after them.", "structure": {"cell": {"a": 8.519, "c": 5.79}, "sites": [["Sc", "4d", "1/3", "2/3", 0], ["Sc", "6g", 0.2578, 0, 0.25], ["Te", "6g", 0.6191, 0, 0.25]], "relaxed_in": "r²SCAN", "before_relaxation": {"source": "a calculated one from the Alexandria database", "space_group": "P6_3/mcm", "cell": {"a": 8.542, "c": 5.783}, "sites": [["Sc", "4d", "1/3", "2/3", 0], ["Sc", "6g", 0.2562, 0, 0.25], ["Te", "6g", 0.6179, 0, 0.25]]}}, "values": {"formation_energy_eV_per_atom": -0.918, "energy_above_hull_meV_per_atom": 110, "cohesive_energy_eV_per_atom": 4.29, "band_gap_eV": 0.0, "states_at_fermi_level_per_eV_per_atom": 0.55, "unenhanced_sommerfeld_coefficient_mJ_per_K2_per_mol_of_atoms": 1.3, "density_g_per_cm3": 5.54, "volume_Å3_per_atom": 22.74, "magnetic_order": "antiferromagnetic", "kind_of_order_is_decided_in_this_method": true, "net_moment_μB_per_formula_unit": 0.0, "formation_energy_with_spin_orbit_eV_per_atom": -0.91, "band_gap_with_spin_orbit_eV": 0.0, "states_at_fermi_level_with_spin_orbit_per_eV_per_atom": 0.56, "dimensions_of_bonding": 3, "is_polar": false, "nearest_neighbours_Å": {"Sc–Te": 2.87, "Sc–Sc": 2.9}, "neighbours": {"Sc1": "8 Sc (2 at 2.90 and 6 at 3.52 Å) and 6 Te at 3.03 Å [ScTe₆ octahedron, angles 71 to 99°]", "Sc2": "5 Te (2 at 2.87 and 3 at 3.08 Å) and 8 Sc (4 at 3.52 and 4 at 3.63 Å) [distorted ScTe₅ trigonal bipyramid]", "Te": "9 Sc (2 at 2.87, 4 at 3.03 and 3 at 3.08 Å)"}, "lowest_mixture_of_other_formulas": [{"formula": "Sc2Te", "space_group": "Pnma", "share_of_atoms": 0.75, "formation_energy_eV_per_atom": -0.924, "structure_is_from": "the Materials Project"}, {"formula": "ScTe", "space_group": "P6_3/mmc", "share_of_atoms": 0.25, "formation_energy_eV_per_atom": -1.342, "structure_is_from": "the Materials Project"}], "energy_above_that_mixture_meV_per_atom": 110}, "notes_on_the_results": {"notes": ["Through its 6 Te, Sc1 shares faces with 8 Sc, edges with 3 Sc, and corners with 18 Sc (Sc–Te–Sc 124 to 142°). Through its 5 Te, Sc2 shares faces with 4 Sc, edges with 6 Sc, and corners with 16 Sc (Sc–Te–Sc 83 to 142°).", "Only some starts reach its moments, and DFT often gives such a metal moments that the real one lacks, so this one's may not be real."]}, "run_times": {"relaxation_and_ground_state": ["The learned potential PET-MAD, first guess at the structure, which DFT may not use (16 atoms): 13 s on 4 vCPUs (Intel Xeon).", "r²SCAN single point, 15 runs: from 12 s (16 atoms, 96 k-points, spin-polarised, light settings) to 4.3 min (32 atoms, 48 k-points, spin-polarised, light settings) on 4 vCPUs, summing to 17 min.", "r²SCAN single point, 6 runs (spin-polarised, light settings): from 9 s (16 atoms, 96 k-points) to 67 s (32 atoms, 48 k-points) on 16 vCPUs, summing to 3.4 min.", "r²SCAN relaxation, 2 runs (spin-polarised): 17 s (16 atoms, 175 k-points, 5 steps) and 3.2 min (32 atoms, 180 k-points, 2 steps) on 16 vCPUs.", "r²SCAN relaxation, 2 runs (32 atoms, 100 k-points, spin-polarised, 4 steps): 6 to 7 s each on one H100 GPU.", "r²SCAN single point with band energies (32 atoms, 180 k-points, bands at 48 k-points, spin-polarised): 8 s on one H100 GPU.", "r²SCAN single point with density of states (32 atoms, 48 k-points, 384-point k-mesh for the density of states, spin-polarised): 3.3 min on 4 vCPUs (Intel Xeon 6975P-C).", "r²SCAN+SOC single point with density of states (32 atoms, 48 k-points, 384-point k-mesh for the density of states): 31 min on 16 vCPUs (Intel Xeon).", "Together these used 12 vCPU-hours and 21 s of an H100."]}}